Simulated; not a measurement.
{"formula": "In7GeIrO8", "space_group": "F-43m", "property": "point defect", "of": {"defect": "Cl on O's site", "site": ["O", "16e", 0.8796, 0.8796, 0.8796]}, "method": {"name": "r²SCAN supercell at one k-point, searched from several starting structures in PBEsol, relaxed in VASP, given its energies by single points in our DFT code, corrected for its size, and set against HSE06's band edges", "program": "VASP 6.6.1 for the supercells' structures, with our DFT code for their energies, our DFT code for the band edges and the permittivity, and pydefect 0.10.1 for the correction", "known_error": "Twenty donors' levels were 0.15 eV from measured ones on average, but the seven deeper than 0.1 eV were 0.4 off and the worst 1.4; formation energies were 0.5 eV off for Schottky and Frenkel pairs, nearly all in halides, and a like calculation of neutral oxygen vacancies was 0.8 eV off. All those tests but the oxygen vacancies' had VASP's energies for the supercells, and not our DFT code's. The cells weren't relaxed again in our DFT code, which would usually change the energies only slightly."}, "notes": ["Only the nearest neighbours are listed, so longer bonds may be left out.", "The remaining notes are on the crystal's structure and ground state.", "The gap of an oxide of Zn, Cd, In or tetravalent Sn in r²SCAN is often half the real one."], "caution": "Some of these results are doubtful; see the notes after them.", "values": {"host_band_gap_eV": 1.38, "stable_charges": [1, 0], "further_charges_may_be_stable": true, "transition_levels": [{"charges": "+1/0", "above_valence_band_eV": 1.38, "below_conduction_band_eV": 0.01, "kind": "shallow donor"}], "formation_energy_with_fermi_level_at_valence_band_top_eV": {"+1": -0.42, "0": 0.95}, "formation_energy_with_fermi_level_in_mid_gap_eV": 0.27, "growth_for_these_energies": {"favours_the_defect": "most", "chemical_potentials_from_elements_at_0_K_eV": {"Cl": -1.88, "O": -3.08}, "in_equilibrium_with": ["solid Ir₄Ge₅ from the Materials Project", "solid IrIn₃ from the Materials Project", "solid In₇Cl₉ from the Materials Project"]}}, "structure": {"cell": {"a": 10.162}, "sites": [["In", "4a", 0, 0, 0], ["In", "24g", 0.5007, 0.25, 0.25], ["Ge", "4b", 0.5, 0.5, 0.5], ["Ir", "4c", 0.25, 0.25, 0.25], ["O", "16e", 0.6011, 0.6011, 0.6011], ["O", "16e", 0.8796, 0.8796, 0.8796]], "relaxed_in": "r²SCAN", "starting_structure": "a calculated one from the Materials Project"}, "ground_state": {"method": "r²SCAN", "program": "our DFT code", "energy_above_hull_meV_per_atom": 0, "magnetic_order": "none"}, "notes_on_the_results": {"notes": ["Charges from +1 to −1 were calculated, in a supercell of 68 atoms whose images lie 10.2 Å apart. There, at one mean-value k-point, away from Γ, VASP relaxed eleven defect structures with PBEsol, and then, with r²SCAN, the best at each charge that the defect held. A relaxation stops, often at its first step in the second functional, once it is predicted to gain under 4 meV more in the first or 8 meV in the second, and that gain is counted. One that runs out of steps may have up to 50 meV left. The size correction (after Kumagai and Oba) uses a static permittivity of 16.5. Of two sites it is on the one that is lowest at a charge of +1, by 0.63 eV in PBEsol. Its other charges were started only there, and on another site its levels may differ.", "Aligned by the mean electrostatic potential, HSE06's valence-band top lies 0.33 eV below r²SCAN's, and its conduction-band bottom 0.27 eV above r²SCAN's, whose gap is 0.78 eV with the supercell's settings. These values leave out spin–orbit coupling, which narrows the ground state's gap by 0.10 eV. Unless it is said below, a deep level stays put while those edges move, so its depth changes by that edge's shift.", "The formation energies and levels are from single points in our DFT code with r²SCAN, at the same k-point, on the structures that VASP relaxed: the perfect cell's and the defect's at a charge of +1. The elements' energies are our DFT code's too, as the chemical potentials are. The structures, the spins, the orbitals that decide which states count and the band masses are VASP's. So are r²SCAN's own gap and band edges above.", "The level (+1/0) is shallow: no deeper state of its electron was found by a search that began in PBEsol, and a hydrogen-like model with a calculated band mass of 0.14 free-electron masses binds it by under 0.01 eV.", "At a charge of +1, it has 4 In at 2.67 to 2.71 Å and 6 O at 3.09 to 3.19 Å, where O had 4 In at 2.12 to 2.22 Å and 3 O at 2.84 Å, and lies 0.6 Å off the site, and one In atom has moved 1.2 Å away from the defect's site.", "This method can miss carriers that trap themselves on low-spin Co in its oxides, so it may miss one on Ir here, and a shallow level may in truth be deep. At a charge of −1 the extra electrons spread widely from each of the search's usual starting structures that settled in PBEsol, whose conduction band lies too low. So four distorted starting structures were relaxed again at a k-point where that band lies 0.70 eV higher. The lowest structure that kept those electrons localised gave no such state back at the usual k-point, with its atoms held. A DX centre isn't ruled out.", "Cl₂ and O₂ are taken as no richer than at 1000 K and 1 bar, and all else is at 0 K. With the Fermi level less than 0.42 eV above the valence-band top its energy is below zero, so it would form until it had pushed the Fermi level back. The supercell's shape and volume were held, and the strain around this Cl reaches its images, so the formation energies may be too high or too low."]}, "run_times": {"this_property": ["Our DFT code, HSE06 single point (17 atoms, 4×4×4 k-mesh): 34 s on 16 vCPUs (AMD EPYC).", "Our DFT code, r²SCAN single point with band energies (17 atoms, 4×4×4 k-mesh, bands at 4 k-points): 11 s on 4 vCPUs (AMD EPYC).", "Our DFT code, r²SCAN DFPT Γ-point phonons, permittivity and Born charges with their ground state (17 atoms, 5×5×5 k-mesh, further k-points of its own for the field's response): 2.2 min on 16 vCPUs (AMD EPYC).", "pydefect, finite-size charge corrections, 11 runs: 2 to 3 s each on 4 vCPUs, summing to 27 s.", "Our DFT code, r²SCAN single point, 2 runs (68 atoms, 1 k-point): 28 s and 30 s (charged cell) on 4 vCPUs (Intel Xeon).", "Its runs, timed or not, include those on the perfect crystal, and any on an element, but not those behind its hull of competing phases."]}}